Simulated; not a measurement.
{"formula": "Y5Ir2Zn", "space_group": "I4/mcm", "property": "optical response and colour of a metal", "method": {"name": "r²SCAN", "program": "dft", "known_error": "In our tests on 21 metals, its reflectance near 633 nm missed the measured one by 4 percentage points in the median, but by 19 to 28 in copper, TiN and AuAl₂, and in an earlier test by 38 in VN."}, "notes": ["The spectrum is that of independent particles, without local fields or spin–orbit coupling. The free electrons' damping isn't calculated, but taken as 0.1 eV. The transitions between bands are smeared by 0.1 eV, and their lifetimes, which would smooth peaks and dips, are left out.", "A reflectance is a flat surface's at normal incidence, and the colour is that of its mirror reflection in daylight. They and ε are means over polarisations. The film is free-standing and has that mean ε, and the sunlight is AM1.5G. The sphere is far smaller than the wavelength, and a value for a range is a mean over photon energy.", "The lowest plasmon is taken as the first energy at which ε₁ rises through zero with an ε₂ under 2, or under 5 if that zero is sharp. The strongest peak of energy loss can lie far higher. Over 8 eV ε₁ often grazes zero, so the plasmon can be many eV wide, and another zero could have counted. Its energy hasn't been tested against measurement."], "structure": {"cell": {"a": 7.695, "c": 13.34}, "sites": [["Y", "4c", 0, 0, 0], ["Y", "16l", 0.1614, 0.6614, 0.1371], ["Ir", "8h", 0.3608, 0.8608, 0], ["Zn", "4a", 0, 0, 0.25]], "relaxed_in": "r²SCAN", "starting_structure": "a calculated one from the Alexandria database"}, "values": {"unscreened_plasma_energy_of_free_electrons_eV": 2.56, "least_unscreened_plasma_energy_over_polarisations_eV": 2.39, "polarisation_of_plasmon_and_onset": "none, as they are those of the mean ε", "lowest_plasmon_eV": 12.71, "interband_onset_eV": null, "reflectance_percent": {"450 nm": 55, "550 nm": 56, "633 nm": 59, "650 nm": 59}, "permittivity_at_633_nm": {"ε1": -5.2, "ε2": 18}, "interband_ε2": {"0.5 eV": 64, "0.75 eV": 56, "1 eV": 49, "1.25 eV": 34, "1.5 eV": 27, "2 eV": 18, "3 eV": 9.4, "5 eV": 6.1}, "plasmonic_quality_−ε1/ε2_at_633_nm": 0.29, "colour_CIELAB": {"L*": 80, "a*": 1, "b*": 2, "C*": 2}, "sunlight_absorbed_by_an_opaque_piece_percent": 39, "daylight_through_a_10_nm_film_percent": 27, "width_of_hyperbolic_range_eV": 0.0, "absorption_of_a_small_sphere_in_water_um2_per_um3": {"400 to 700 nm": 20, "700 to 1350 nm": 4.9}, "mean_interband_ε2_from_800_to_2500_nm": 45}, "ground_state": {"method": "r²SCAN", "program": "dft", "energy_above_hull_meV_per_atom": 30, "magnetic_order": "none"}, "notes_on_the_results": {"notes": ["The free electrons' plasma energy is 2.56 eV (2.6 across c and 2.4 along c). The mean ε₁ first rises through zero at 0.46 eV, but with an ε₂ of 73 that is too damped to count as a plasmon. The lowest zero that is sharp, or has little loss, is the plasmon at 12.71 eV.", "The mean ε₂ of the transitions between bands is already over 1 at 0.3 eV, the lowest energy that is looked at, so no onset is given. A clear window, in which it stays under 1 just above the plasmon, is looked for only where the plasmon lies under 5 eV.", "At 633 nm, by axis, ε is −1.8 + 19i across c and −12 + 18i along c. Depending on the polarisation, it reflects 54% across c and 68% along c, a contrast of 13 points by the unrounded values.", "The absorption of a small sphere of it in water has no strong, clear peak between 0.5 and 5 eV, but rises to 78 μm² per μm³ by 5 eV. The sphere's plasmon needs ε₁ near −3.5 and a small ε₂.", "From 0.73 eV to 0.98 eV, ε₁ is negative for one polarisation and positive for another, and that is the widest of several such stretches. But to count as hyperbolic it has to be larger in size than ε₂ in both, and no such range is 0.05 eV wide. Within that stretch it comes nearest at 0.94 eV, where ε is −3.3 + 45i across c and 5.6 + 65i along c."]}, "run_times": {"this_property": ["r²SCAN single point with independent-particle optics (16 atoms, 144 k-points, 36-point k-mesh for the optics, 284 bands, k·p interpolation between the k-points): 4.5 min on 4 vCPUs (Intel Xeon)."]}}